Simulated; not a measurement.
{"formula": "Rb3LiHg2F9", "space_group": "P-3m1", "property": "orbital make-up of the electronic states", "method": {"name": "r²SCAN, with Löwdin's projections of the states", "program": "our DFT code", "known_error": "In our tests on 61 crystals, our DFT code and VASP agreed within 0.05 eV on a centre and 1 point on a share nine times in ten, but another choice of orbitals often changes a share by 10 to 60% of itself, and typically moves a centre by 0.1 eV, or by 0.3 for an early metal's d and 0.7 for a metal's p."}, "notes": ["Our DFT code projects the states on free atoms' orbitals, made orthogonal by Löwdin's method, and our own script averages over energy, so counts and shares are approximate.", "A shell's centre is the mean energy of the middle 80% of its filled states, over all its element's atoms, and its marks are the means around their 10% and 90% points. Its count includes its share of the bonds, so a formally empty shell has one too.", "What a shell has below the lowest energy that is counted, as in the 2s bands of N, O and F, is left out, so its count can be short.", "Energies are from the Fermi level, and states are counted down to −12 eV, or −17 for Rb 4p and Hg 5d. A shell may have gaps between its marks, so its centre is a mean and needn't be a level. Weight in a distant band can pull a mark far out, and the centre too.", "Densities of states are of both spins, and are converged to about 5%, except beside narrow peaks and in dips. Those at the Fermi level are averaged over about 0.1 eV, so beside a steep edge they take in its tail.", "The empty d shell of Rb isn't projected on, though those of Ca, Sr and Ba are. So the other atoms' figures take in part of that weight, and can read up to about a fifth higher than they would beside one of those three.", "The rest of the states lies in shells that aren't named, such as most elements' outer s, or in no orbital, as between the atoms. Most metals' empty p shells aren't projected on, so their neighbours' counts and shares take in part of that weight.", "These states are calculated without spin–orbit coupling, which would split Hg 5d and Rb 4p.", "The remaining notes are on the crystal's structure and ground state.", "Without a U, r²SCAN can turn an insulating oxide or halide with moments into a metal.", "r²SCAN can give a metal moments that are too large, or that the real one lacks, and can choose the wrong order."], "caution": "The crystal's structure or ground state is in some doubt; see the notes after the results.", "structure": {"cell": {"a": 6.099, "c": 7.522}, "sites": [["Rb", "1a", 0, 0, 0], ["Rb", "2d", "1/3", "2/3", 0.3452], ["Li", "1b", 0, 0, 0.5], ["Hg", "2d", "1/3", "2/3", 0.8156], ["F", "3e", 0.5, 0, 0], ["F", "6i", 0.1582, 0.8418, 0.6605]], "relaxed_in": "r²SCAN", "starting_structure": "a calculated one from the Alexandria database"}, "values": {"filled_shells": {"Rb 4p": {"electrons_per_atom": 6.0, "centre_eV": -8.24, "lower_mark_eV": -8.4, "upper_mark_eV": -8.0}, "Hg 5d": {"electrons_per_atom": 9.7, "centre_eV": -4.82, "lower_mark_eV": -6.3, "upper_mark_eV": -1.5}, "F 2p": {"electrons_per_atom": 5.7, "centre_eV": -2.44, "lower_mark_eV": -5.0, "upper_mark_eV": -1.3}}, "states_at_the_fermi_level_per_eV_per_atom": 0.16, "mean_states_per_eV_per_atom_in_ranges_from_the_fermi_level": {"−1.5 to 0 eV": 0.46, "−0.3 to 0 eV": 0.17, "0 to 0.3 eV": 0.22, "0 to 1.5 eV": 0.044}, "shares_at_the_fermi_level_percent": {"F 2p": 66, "Hg 5d": 33, "the rest": 1}, "states_at_the_fermi_level_per_eV_per_atom_of_its_element": {"Hg 5d": 0.39, "F 2p": 0.17}}, "ground_state": {"method": "r²SCAN", "program": "our DFT code", "energy_above_hull_meV_per_atom": 0, "magnetic_order": "ferromagnetic", "kind_of_order_is_decided_in_this_method": false}, "notes_on_the_results": {"notes": ["Within 1.5 eV of the Fermi level the density of states, per eV and atom and averaged over about 0.1 eV, is highest (1.71) at the lower end of that range. Within 1.5 eV of the Fermi level it is lowest (0.000) at the upper end of that range.", "The remaining notes are on the crystal's structure and ground state.", "The magnetic order is undecided, since the lowest states are too close to rank with confidence.", "The Hg ions lie on a symmetry axis and, by a rough count from the net moment, may have their d level partly filled, and no run started from a Jahn–Teller distortion that alternates from ion to ion. So r²SCAN could have missed a gap that needs such a distortion, or an order of the orbitals or charges.", "The ground state's Fermi level lies about 0.2 eV below a gap of about 2.7 eV, with 1 hole between them for every 15 atoms."]}, "run_times": {"this_property": ["Our DFT code, r²SCAN single point with density of states (15 atoms, 245 k-points, 1,521-point k-mesh for the density of states, spin-polarised): 45 s on 16 vCPUs (AMD EPYC)."]}}